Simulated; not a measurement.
{"formula": "C15H9NO4", "space_group": "P-1", "property": "spin–orbit splittings at the band edges", "method": {"name": "r²SCAN with spin–orbit coupling", "program": "dft", "known_error": "In our tests on 11 semiconductors with no atom heavier than tellurium, r²SCAN's split-off energies were typically 5% under the measured ones (in Carrier and Wei, arXiv:cond-mat/0403409), while its gaps are usually too narrow, and its spin splittings have had only one test against measurement (Sakano et al., arXiv:1205.3005)."}, "notes": ["The bands, and so the gap, were made self-consistent with spin–orbit coupling, with no atom moved.", "The crystal has an inversion, which with time reversal keeps every level twofold, so no band's spins are split.", "Coordinates of k are in the reciprocal axes of the conventional cell."], "caution": "The crystal's structure or ground state is in some doubt; see the notes after the results.", "structure": {"cell": {"a": 6.427, "b": 7.262, "c": 12.426, "alpha": 101.72, "beta": 91.34, "gamma": 99.6}, "sites": [["C", "2i", 0.0078, 0.3282, 0.3309], ["C", "2i", 0.0371, 0.6175, 0.8544], ["C", "2i", 0.0514, 0.8303, 0.3485], ["C", "2i", 0.0535, 0.1331, 0.8604], ["C", "2i", 0.0914, 0.3873, 0.2372], ["C", "2i", 0.1173, 0.2715, 0.5158], ["C", "2i", 0.157, 0.9123, 0.182], ["C", "2i", 0.154, 0.3304, 0.4211], ["C", "2i", 0.1593, 0.2141, 0.6911], ["C", "2i", 0.2145, 0.8942, 0.2876], ["C", "2i", 0.2124, 0.7315, 0.6686], ["C", "2i", 0.2142, 0.1972, 0.7975], ["C", "2i", 0.2527, 0.6819, 0.8518], ["C", "2i", 0.281, 0.2796, 0.6045], ["C", "2i", 0.3418, 0.7376, 0.7599], ["H", "2i", 0.028, 0.4278, 0.0739], ["H", "2i", 0.0914, 0.1193, 0.9434], ["H", "2i", 0.2596, 0.4395, 0.2377], ["H", "2i", 0.2788, 0.9632, 0.131], ["H", "2i", 0.2813, 0.7708, 0.596], ["H", "2i", 0.319, 0.3885, 0.4138], ["H", "2i", 0.377, 0.924, 0.3203], ["H", "2i", 0.377, 0.2358, 0.8307], ["H", "2i", 0.5109, 0.7829, 0.7606], ["O", "2i", 0.0786, 0.8008, 0.4536], ["O", "2i", 0.3201, 0.6077, 0.0196], ["O", "2i", 0.4284, 0.2195, 0.0475], ["O", "2i", 0.4718, 0.3314, 0.6015], ["N", "2i", 0.3905, 0.69, 0.9476]], "relaxed_in": "r²SCAN+rVV10", "starting_structure": "a measured one from the Crystallography Open Database"}, "values": {"r²SCAN_gap_without_the_coupling_eV": 1.66, "r²SCAN_gap_with_the_coupling_eV": 1.66, "valence_top_at": "near k = (0.04, −0.5, 0.46)", "conduction_bottom_at": "near k = (0.42, 0.25, −0.62)", "valence_spin_splitting_meV": 0, "valence_spin_splitting_coefficient_α_eV_Å": 0, "conduction_spin_splitting_meV": 0, "conduction_spin_splitting_coefficient_α_eV_Å": 0}, "ground_state": {"method": "r²SCAN+rVV10", "program": "dft", "energy_above_hull_meV_per_atom": 369, "magnetic_order": "none"}, "notes_on_the_results": {"notes": ["Without the coupling, neither edge is a threefold level that lies clear of the other bands, so no split-off energy is given.", "The remaining notes are on the crystal's structure and ground state.", "Its volume ends 8% smaller than in the measured structure from which it began. The calculation leaves out thermal and zero-point expansion.", "In our tests on crystals of molecules, so narrow a gap in r²SCAN+rVV10 was typically 25 to 40% narrower than HSE06's, which may itself be too narrow."]}, "run_times": {"this_property": ["r²SCAN single point, 2 runs (58 atoms): 10 s (18 k-points) and 13 s (80 k-points) on 16 vCPUs.", "r²SCAN single point with band energies, 3 runs (58 atoms, 18 k-points): from 11 s (bands at 60 k-points) to 47 s (bands at 105 k-points) on 16 vCPUs, summing to 72 s.", "r²SCAN+SOC single point with band energies (58 atoms, 18 k-points, with a search for the band edges over many further k-points): 17 s on 16 vCPUs (AMD EPYC).", "Together these used 30 vCPU-minutes."]}}